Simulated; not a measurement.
{"material": "CoGa₃", "family": "alloyed compounds of solder joints and wire bonds", "design": {"compound": "CoGa3", "pad_additive": "none", "pad_percent": 20, "solder_additive": "none", "solder_percent": 40}, "formula": "CoGa3", "started_from": "a measured structure of the plain compound (Journal of Solid State Chemistry 164, 100, 2002; Crystallography Open Database 1536084)", "space_group_of_that_start": "P4_2/mnm", "method": "r²SCAN, at 0 K, with the cell and atoms relaxed and without spin–orbit coupling", "check_against_measurements": {"summary": "For plain compounds the change of volume passed its check against diffraction, where differences between two missed by 1.6 percentage points (root mean square, 106 crystals), or 2.1 for those of Fe and Co (19). So did an additive's effect on it in alloys without Fe or Co, missing by 0.8 in 10 series. The heat was compared with calorimetry on 52 crystals, and on 11 additions, whose effects it missed by 3.7 kJ for each mole of atoms, against a bar of 2.5, and the energy above rivals is unchecked.", "properties": {"change of volume": {"bar": "missed, with an error in an additive's effect of 1.01 percentage points in alloys with Fe or Co, the only ones that missed, against a bar of 1 and 1.7 for predicting no change", "least_change_taken_as_resolved": "2.2 percentage points"}, "heat of reaction": {"bar": "missed, with an error in a change of 11 kJ for each mole of atoms, against a bar of 8 and 27 for predicting no change", "least_change_taken_as_resolved": "11.1 kJ/mol of atoms"}}}, "warnings": "The compound is in the lowest of the ordered structures that were tried, which isn't always the one that is known, and it may form only when hot or under pressure. Most measured compounds of Cu, Ni, Fe and Co give out more heat than is calculated, so a positive heat needn't mean that one doesn't form. The rivals are the elements and a list of binary compounds, calculated in the same way, with no solid solutions or ternary compounds. Phonons aren't tested.", "volume_change_on_forming_from_the_solid_elements_percent": -10.42, "heat_of_formation_kJ_per_mole_of_atoms": -18.77, "energy_above_its_rivals_kJ_per_mole_of_atoms": -9.89, "rivals_lowest_mixture_by_shares_of_the_atoms": {"Ga": 0.5, "CoGa": 0.5}, "largest_move_of_an_atom_on_relaxing_angstrom": 0.02, "largest_strain_of_the_cells_shape_percent": 0.2, "passes_the_test_of_stability": true, "test_of_stability": "On relaxing, no atom moves by over 0.6 Å and the cell's shape strains by at most 12%. The crystal also lies at most 5 kJ for each mole of atoms above its rivals, or, if the compound without additives already lies above its own rivals, at most 5 kJ more than that.", "volume_cubic_angstrom_per_atom": 15.272, "density_g_per_cm3": 7.288, "structure_before_relaxing": {"cell_angstrom": [[6.23, 0.0, 0.0], [0.0, 6.23, 0.0], [0.0, 0.0, 6.431]], "symbols": ["Co", "Co", "Co", "Co", "Ga", "Ga", "Ga", "Ga", "Ga", "Ga", "Ga", "Ga", "Ga", "Ga", "Ga", "Ga"], "fractional_positions": [[0.1538, 0.1538, 0.0], [0.8462, 0.8462, 0.0], [0.3462, 0.6538, 0.5], [0.6538, 0.3462, 0.5], [0.0, 0.5, 0.0], [0.0, 0.5, 0.5], [0.5, 0.0, 0.5], [0.5, 0.0, 0.0], [0.348, 0.348, 0.2546], [0.652, 0.652, 0.7454], [0.152, 0.848, 0.7546], [0.848, 0.152, 0.2454], [0.652, 0.652, 0.2546], [0.348, 0.348, 0.7454], [0.848, 0.152, 0.7546], [0.152, 0.848, 0.2454]]}, "structure_after_relaxing": {"cell_angstrom": [[6.1807, -0.0, 0.0], [-0.0, 6.1807, 0.0], [-0.0, 0.0, 6.3964]], "symbols": ["Co", "Co", "Co", "Co", "Ga", "Ga", "Ga", "Ga", "Ga", "Ga", "Ga", "Ga", "Ga", "Ga", "Ga", "Ga"], "fractional_positions": [[0.15592, 0.15592, -0.0], [0.84408, 0.84408, 0.0], [0.34408, 0.65592, 0.5], [0.65592, 0.34408, 0.5], [-0.0, 0.5, -0.0], [-0.0, 0.5, 0.5], [0.5, -0.0, 0.5], [0.5, -0.0, 0.0], [0.34825, 0.34825, 0.25732], [0.65175, 0.65175, 0.74268], [0.15175, 0.84825, 0.75732], [0.84825, 0.15175, 0.24268], [0.65175, 0.65175, 0.25732], [0.34825, 0.34825, 0.74268], [0.84825, 0.15175, 0.75732], [0.15175, 0.84825, 0.24268]]}, "unused_percentage": "Where the design's additive is \"none\", nothing is added, and the percentage beside it has no effect.", "run_times": ["r²SCAN relaxation of the cell, 2 runs (16 atoms): 83 to 86 s each on 16 vCPUs (AMD EPYC).", "r²SCAN bands in the DFT code (16 atoms): 13 s on 16 vCPUs (AMD EPYC)."]}